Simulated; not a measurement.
{"formula": "YZn4", "space_group": "Cmcm", "property": "Bader charges", "method": {"name": "r²SCAN, with Bader's analysis of the density", "program": "our DFT code", "known_error": "In our tests on over 100 crystals, our DFT code's and VASP's mean charges of an element differed by 0.01 e in the median, and by about 0.3 e at most, in perchlorates, where our DFT code's match a calculation with all the electrons."}, "notes": ["Sites are numbered by element in the order of the structure's list, and are given only where an element's atoms differ by 0.05 e or more.", "A Bader charge is not an oxidation state: in a salt it's usually smaller, and in an alloy it also counts how the atoms share the space.", "Our own script averages the atoms' charges, and gives any maximum of the density on a bond between two like atoms of a non-metal or metalloid to those atoms.", "Electrons between the atoms, as in an electride, count as an atom's unless the density has a maximum there."], "values": {"mean_charges_e": {"Y": 1.71, "Zn": -0.43}, "charges_of_unlike_sites_e": {"Zn1": -0.62, "Zn2": -0.45, "Zn3": -0.32}, "mean_basin_volumes_Å3": {"Y": 16.7, "Zn": 17.9}}, "structure": {"cell": {"a": 6.04, "b": 10.113, "c": 5.784}, "sites": [["Y", "4c", 0, 0.2358, 0.25], ["Zn", "4c", 0, 0.6532, 0.25], ["Zn", "4c", 0, 0.8902, 0.25], ["Zn", "8e", 0.2819, 0, 0]], "relaxed_in": "r²SCAN", "starting_structure": "a calculated one from the Alexandria database"}, "ground_state": {"method": "r²SCAN", "program": "our DFT code", "energy_above_hull_meV_per_atom": 10, "magnetic_order": "none"}, "run_times": {"this_property": ["Our DFT code, r²SCAN single point with Bader charges (10 atoms, 480 k-points): 50 s on 4 vCPUs (Intel Xeon)."]}}